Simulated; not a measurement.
{"formula": "C18H14O2S2", "space_group": "P-1", "property": "refractive index and optical absorption", "method": {"name": "r²SCAN+rVV10 by independent particles, moved to HSE06's gap, without excitons, local fields, phonons or spin–orbit coupling", "program": "dft", "known_error": "In our tests on three crystals of molecules or rare-gas atoms the refractive index was 6 to 9% too high, partly because their relaxed cells are denser than the measured ones."}, "notes": ["Local fields, which are strong in a molecule or a molecular ion, would lower the index most along its bonds, and can halve the birefringence, though they hardly changed a carbonate's.", "The onsets rest on HSE06's gap, which is too narrow in such crystals, and leave out excitons, which lower a real edge and so take back much of that error, or reverse it. In our two tests, that gap lay 0.3 and 0.4 eV above the measured edge of absorption.", "Coordinates of k are in the reciprocal axes of the conventional cell."], "caution": "The crystal's structure or ground state is in some doubt; see the notes after the results.", "values": {"refractive_index_at_long_wavelengths": 2.5, "electronic_permittivity": 7.28, "refractive_index_at_589_nm": 1.42, "refractive_index_at_589_nm_by_polarisation": {"nearly perpendicular to the ac plane": 0.64, "at 26° from a": 1.5, "at 27° from c": 2.1}, "birefringence_at_long_wavelengths": 2.311, "birefringence_at_589_nm": 1.459, "abbe_number": null, "onset_of_direct_absorption_at_1_per_μm_eV": 1.6, "onset_above_band_gap_eV": 0.31, "onset_of_direct_absorption_at_10_per_μm_eV": 1.64, "direct_absorption_at_589_nm_per_μm": null, "efficiency_of_an_ideal_solar_cell_0.5_μm_thick_by_direct_absorption_percent": 21.2}, "structure": {"cell": {"a": 3.784, "b": 9.793, "c": 10.636, "alpha": 112.28, "beta": 91.45, "gamma": 93.22}, "sites": [["C", "2i", 0.0198, 0.4229, 0.4742], ["C", "2i", 0.0629, 0.8275, 0.7053], ["C", "2i", 0.0674, 0.9116, 0.252], ["C", "2i", 0.1084, 0.0736, 0.8584], ["C", "2i", 0.1031, 0.6729, 0.6517], ["C", "2i", 0.1807, 0.9282, 0.8343], ["C", "2i", 0.1816, 0.646, 0.1652], ["C", "2i", 0.1982, 0.784, 0.2645], ["C", "2i", 0.3399, 0.5302, 0.1935], ["H", "2i", 0.0597, 0.6223, 0.065], ["H", "2i", 0.1809, 0.1679, 0.9517], ["H", "2i", 0.1603, 0.3801, 0.5405], ["H", "2i", 0.2429, 0.6329, 0.7203], ["H", "2i", 0.3175, 0.8924, 0.9059], ["H", "2i", 0.3292, 0.7996, 0.3619], ["H", "2i", 0.4524, 0.5652, 0.2997], ["O", "2i", 0.3584, 0.4021, 0.1135], ["S", "2i", 0.1356, 0.0821, 0.3857]], "relaxed_in": "r²SCAN+rVV10", "starting_structure": "a measured one from the Crystallography Open Database"}, "ground_state": {"method": "r²SCAN+rVV10", "program": "dft", "energy_above_hull_meV_per_atom": 237, "magnetic_order": "none"}, "notes_on_the_results": {"notes": ["Every transition is moved up by 0.43 eV, which makes the least direct gap 1.60 eV, as in HSE06. The band gap in HSE06 is 1.29 eV, and without phonons nothing is absorbed between the two.", "The transition across r²SCAN+rVV10's least direct gap, at the zone-boundary point k = (0, 0.5, 0), is allowed: its Kane energy 2|p|²/m is 1.88 eV, as a mean over polarisations.", "Some polarisation reaches 1 per μm at 1.60 eV, and each has done so by 2.74 eV. But they don't all reach it at once until 3.23 eV.", "Up to 9 eV, the mean ε₂, smoothed by 0.1 eV, has peaks of 29 at 1.8 eV, 3.5 at 3.5 eV, 1.4 at 5.3 eV and 2.5 at 8.2 eV.", "Light of 589 nm lies above the direct gap, so the index there is the real part of a complex one, which we haven't tested and which can change fast with the wavelength. The mean index doesn't rise from 656 nm to 486, where it is 3.24 and 1.30, so it has no Abbe number.", "The mean indices, the absorption, its onsets and the efficiency are from n and k averaged over the three principal polarisations, whose permittivities are the eigenvalues of the complex tensor. The electronic permittivity is the mean of those eigenvalues in the static limit, and so needn't be the mean index squared. At 589 nm the three polarisations have indices of 0.64, 1.50 and 2.10, and coefficients 4πk/λ of 148, 0.42 and 0.02 per μm. The onsets that are given for single polarisations are for linear ones, which needn't be these. Where the polarisations differ much, a real film or powder can be far from their mean, depending on its grains' size and orientation. For the first polarisation, ε₁ is negative, and a flat face would reflect 95% of the light, so the coefficient says how fast light dies away inside the crystal, and not how much of a beam is absorbed. No mean absorption is given at that wavelength, since at least one polarisation both absorbs and has a negative ε₁, with a reflectance of over 90%, so its coefficient is no fair measure of its absorption. Strong transitions at lower photon energies push at least one polarisation's ε₁ near or below zero there. Local fields and those transitions' lifetimes would move and weaken that resonance, so the values at this wavelength are only rough.", "Sunlight (AM1.5G) offers 36.1 mA/cm² above the band gap of 1.29 eV, of which a film 500 nm thick on a mirror, with no reflection at its front, absorbs 23.4 by direct transitions. With only the radiative loss of a perfect absorber with that gap, a film's efficiency would be 21.2%. With so indirect a gap a real film also absorbs with a phonon's help, as silicon does, and could be far more efficient.", "At photon energies where a polarisation has a negative ε₁ and an ε₂ under 0.05, it reflects light and hardly absorbs it, so its k counts as zero in the absorption, the onsets and the efficiency. That holds for a uniform film, and for these smeared lines, which have no far tails. Lines with tails could absorb much of that light, and so could a film of very fine grains, unless all three ε₁ are negative. Counting that k would raise the efficiency from 21.2 to 22.9%. Part of the solar current comes from photon energies at which a polarisation has a negative ε₁, and a flat face would reflect over 90% of its light. Leaving those k out would lower the efficiency from 21.2 to 14.6%.", "The remaining notes are on the crystal's structure and ground state.", "Its volume ends 8% smaller than in the measured structure from which it began. The calculation leaves out thermal and zero-point expansion.", "In our tests on crystals of molecules, so narrow a gap in r²SCAN+rVV10 was typically 25 to 40% narrower than HSE06's, which may itself be too narrow."]}, "run_times": {"this_property": ["HSE06 single point with band energies (36 atoms, 48 k-points, bands at 10 k-points): 30 s on 32 vCPUs (AMD EPYC).", "r²SCAN+rVV10 single point with independent-particle optics (36 atoms, 90 k-points, 45-point k-mesh for the optics, 143 bands, k·p interpolation between the k-points): 26 s on 16 vCPUs (AMD EPYC).", "r²SCAN+rVV10 single point with independent-particle optics (36 atoms, 90 k-points, 1 k-point for the optics, 44 empty bands): 25 s on 16 vCPUs (AMD EPYC).", "Together these used 30 vCPU-minutes."]}}